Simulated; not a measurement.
{"material": "amorphous Ti₀.₇Sc₀.₃O₁.₈₅ on In₂AsP", "family": "amorphous insulators on silicon, germanium and other cubic channels", "design": {"channel": "In2AsP", "host": "Ti", "guest": "Sc", "share": 0.3, "nitrogen": 0}, "what": "one periodic stack of amorphous Ti₀.₇Sc₀.₃O₁.₈₅ and In₂AsP(001), with two interfaces", "formula": "In48Sc16Ti37As20O110P20", "method": "A stack is periodic, with two abrupt interfaces on In₂AsP(001), and has no native oxide, interlayer, hydrogen or fixed charge. Both of the channel's faces end in In. The insulator has just enough extra anions to take the electrons of the faces' cut bonds. The channel is an unstrained, ordered cell of eight atoms, and not a random alloy. The insulator was melted and quenched between the faces by the learned potential PET-MAD, with every mass set to 25 u, under restraints that keep the channel whole, its back bonds free of anions, the anions apart and the film unpolarised. Then r²SCAN relaxed it for up to about eight steps at one k-point, with the channel's inner planes held, and lined up the two sides by the potentials at their atoms. The insulator's edges are medians over 6 cells of the glass alone, which PET-MAD quenched and r²SCAN relaxed. They are from PBE0 with 1/ε∞ of exact exchange, in one snapshot of PET-MAD's zero-point and 300 K vibrations. The channel's edges are HSE06's at r²SCAN's lattice, with the valence edge raised as spin–orbit coupling raises r²SCAN's. The code is our DFT code, but for the channel's lattice and spin–orbit shift and the glass's ε∞, which are VASP's.", "check_against_measurements": {"summary": "This method failed its check, against internal photoemission from one group on 12 channels and photoemission from seven groups on silicon. Between channels, a change in the insulator's conduction edge over the channel's valence edge was 0.68 eV off (root mean square), where 0.5 was allowed and predicting no change gives 0.70. A change of insulator was 0.69 eV off for electrons, against 0.64, and 0.87 for holes, against 0.92. Without silica, both were about twice as far off as predicting no change. Against internal photoemission, the conduction edges of insulators other than silica lay 0.5 eV too low on silicon, on average, and 0.5 eV too high on germanium. Barriers for holes were 0.7 eV too high on average, and Al₂O₃'s and HfO₂'s on silicon 0.9 to 2.3 eV too high. Nine of the alloy channels weren't compared, SiGe among them. The channel's gap, which the barrier for electrons subtracts, is unchecked, as are the density, the permittivity and the bonds.", "properties": {}}, "caveats": ["The potential feels no long-range field, and it sets where the ions near the interface end up, and so the interface's dipole. Melting eight pairs again in r²SCAN moved their mean barriers by up to 0.7 eV, and the standard errors leave that out.", "A stack has a gap if r²SCAN gives it over 0.3 eV at its one k-point. The others are averaged in, and the mean is unsound if they are the majority.", "By our own rule, a cell is partly crystallised if its cations' strongest Bragg peak is over half a perfect crystal's. Glassy ones have 0.15 to 0.4 of it, and some lie between.", "The hybrid's gaps of these glasses can miss those of real films by about 2 eV either way. Silica's is 9.9 eV against a measured 8.9 (Afanas'ev and Stesmans, 2000)."], "this_stack": {"electron_barrier_ev": 1.625, "hole_barrier_ev": 2.512, "r2scan_gap_at_one_k_point_ev": 1.308}, "mean_of_all_stacks": {"electron_barrier_ev": 1.786, "hole_barrier_ev": 2.351, "percent_with_a_gap": 100.0}, "partly_crystallised": false, "strongest_bragg_peak_of_the_cations": 0.168, "mean_atom_of_the_channel_faces": {"bonds_to_insulator_anions": 2.312, "bonds_to_insulator_cations": 0.125, "bonds_along_the_face": 0.0, "share_with_under_four_bonds": 0.062}, "largest_force_left_ev_angstrom": 0.423, "quench_ps": 13.8, "structure_from_learned_potential": {"lattice_angstrom": [[12.012, 0.0, 0.0], [0.0, 12.012, 0.0], [0.0, 0.0, 33.015]], "sites_fractional": [["In", 0.0529, 0.0486, 0.468], ["In", 0.2636, 0.254, 0.4592], ["In", 0.9604, 0.4517, 0.4441], ["In", 0.2372, 0.8117, 0.4644], ["In", 0.5273, 0.0112, 0.4518], ["In", 0.7465, 0.2437, 0.445], ["In", 0.4967, 0.495, 0.449], ["In", 0.7168, 0.7357, 0.4577], ["P", 0.1319, 0.3765, 0.41], ["As", 0.3795, 0.1249, 0.4095], ["P", 0.1119, 0.8927, 0.4115], ["As", 0.3671, 0.6481, 0.4168], ["P", 0.6215, 0.3738, 0.4045], ["As", 0.8938, 0.1216, 0.4092], ["P", 0.6237, 0.8683, 0.4068], ["As", 0.8713, 0.6312, 0.4134], ["In", 0.0088, 0.2521, 0.3632], ["In", 0.2467, 0.0008, 0.3646], ["In", 0.0062, 0.7531, 0.3652], ["In", 0.2492, 0.5122, 0.3668], ["In", 0.5004, 0.2464, 0.3616], ["In", 0.7524, 0.0036, 0.365], ["In", 0.4982, 0.7462, 0.3636], ["In", 0.7474, 0.5034, 0.3632], ["P", 0.125, 0.125, 0.3183], ["As", 0.375, 0.375, 0.3183], ["P", 0.125, 0.625, 0.3183], ["As", 0.375, 0.875, 0.3183], ["P", 0.625, 0.125, 0.3183], ["As", 0.875, 0.375, 0.3183], ["P", 0.625, 0.625, 0.3183], ["As", 0.875, 0.875, 0.3183], ["In", 0.004, 0.0, 0.2729], ["In", 0.246, 0.25, 0.2729], ["In", 0.004, 0.5, 0.2729], ["In", 0.246, 0.75, 0.2729], ["In", 0.504, 0.0, 0.2729], ["In", 0.746, 0.25, 0.2729], ["In", 0.504, 0.5, 0.2729], ["In", 0.746, 0.75, 0.2729], ["P", 0.125, 0.375, 0.2274], ["As", 0.375, 0.125, 0.2274], ["P", 0.125, 0.875, 0.2274], ["As", 0.375, 0.625, 0.2274], ["P", 0.625, 0.375, 0.2274], ["As", 0.875, 0.125, 0.2274], ["P", 0.625, 0.875, 0.2274], ["As", 0.875, 0.625, 0.2274], ["In", 0.004, 0.25, 0.1819], ["In", 0.246, 0.0, 0.1819], ["In", 0.004, 0.75, 0.1819], ["In", 0.246, 0.5, 0.1819], ["In", 0.504, 0.25, 0.1819], ["In", 0.746, 0.0, 0.1819], ["In", 0.504, 0.75, 0.1819], ["In", 0.746, 0.5, 0.1819], ["P", 0.125, 0.125, 0.1364], ["As", 0.375, 0.375, 0.1364], ["P", 0.125, 0.625, 0.1364], ["As", 0.375, 0.875, 0.1364], ["P", 0.625, 0.125, 0.1364], ["As", 0.875, 0.375, 0.1364], ["P", 0.625, 0.625, 0.1364], ["As", 0.875, 0.875, 0.1364], ["In", 0.0057, 0.9951, 0.0925], ["In", 0.252, 0.2445, 0.0921], ["In", 0.0033, 0.5034, 0.0891], ["In", 0.2498, 0.743, 0.0919], ["In", 0.5106, 0.9939, 0.0912], ["In", 0.7526, 0.2433, 0.0931], ["In", 0.5127, 0.4978, 0.0905], ["In", 0.7501, 0.743, 0.0852], ["P", 0.132, 0.3712, 0.0485], ["As", 0.3853, 0.1223, 0.047], ["P", 0.1168, 0.8595, 0.0495], ["As", 0.3846, 0.6278, 0.0462], ["P", 0.6493, 0.3776, 0.0487], ["As", 0.8718, 0.1116, 0.0467], ["P", 0.6194, 0.8742, 0.0386], ["As", 0.887, 0.6202, 0.0344], ["In", 0.018, 0.2313, 0.0091], ["In", 0.2505, 0.9801, 0.0124], ["In", 0.0318, 0.7484, 0.9876], ["In", 0.2631, 0.4895, 0.0058], ["In", 0.5139, 0.2628, 0.008], ["In", 0.7168, 0.0258, 0.9973], ["In", 0.48, 0.7631, 0.9925], ["In", 0.8015, 0.4442, 0.9945], ["O", 0.6392, 0.1706, 0.9745], ["Ti", 0.6431, 0.1516, 0.5913], ["Ti", 0.2206, 0.0535, 0.7744], ["Ti", 0.3967, 0.7201, 0.6536], ["Ti", 0.5901, 0.5444, 0.6762], ["O", 0.9104, 0.3181, 0.9689], ["O", 0.8766, 0.3645, 0.6441], ["O", 0.3879, 0.8927, 0.8867], ["O", 0.8389, 0.8194, 0.6259], ["Ti", 0.3611, 0.5067, 0.6016], ["O", 0.6766, 0.9393, 0.6727], ["O", 0.5399, 0.5913, 0.7939], ["Ti", 0.328, 0.0357, 0.5265], ["Ti", 0.7549, 0.2804, 0.6549], ["O", 0.2011, 0.5179, 0.7552], ["O", 0.6977, 0.3445, 0.7473], ["Ti", 0.7647, 0.0031, 0.5076], ["O", 0.3251, 0.0893, 0.5813], ["O", 0.8247, 0.3907, 0.4782], ["Ti", 0.1897, 0.5239, 0.8116], ["O", 0.8146, 0.0282, 0.7398], ["O", 0.0549, 0.6883, 0.7469], ["Ti", 0.61, 0.1695, 0.8352], ["O", 0.3432, 0.8671, 0.9748], ["Ti", 0.2783, 0.9742, 0.6183], ["Sc", 0.9821, 0.319, 0.6924], ["O", 0.0328, 0.5535, 0.8004], ["Ti", 0.767, 0.4819, 0.7482], ["O", 0.9465, 0.58, 0.6217], ["O", 0.3177, 0.9501, 0.799], ["O", 0.1164, 0.2802, 0.9183], ["O", 0.3919, 0.3748, 0.4751], ["O", 0.0629, 0.7451, 0.6714], ["O", 0.4809, 0.9876, 0.7364], ["O", 0.4052, 0.4435, 0.5549], ["O", 0.4493, 0.2838, 0.7709], ["Ti", 0.7927, 0.0424, 0.679], ["O", 0.1536, 0.9338, 0.7377], ["Ti", 0.1596, 0.3444, 0.8681], ["Ti", 0.5341, 0.8663, 0.8739], ["O", 0.3461, 0.6743, 0.596], ["Ti", 0.1878, 0.1478, 0.936], ["O", 0.1549, 0.4913, 0.8704], ["O", 0.0474, 0.3468, 0.751], ["Sc", 0.7805, 0.8578, 0.7596], ["Ti", 0.4615, 0.9041, 0.7782], ["O", 0.6408, 0.3167, 0.8343], ["O", 0.3395, 0.3666, 0.6275], ["O", 0.6691, 0.1526, 0.7001], ["O", 0.0039, 0.7439, 0.8481], ["Ti", 0.9663, 0.7269, 0.7952], ["Ti", 0.7416, 0.9631, 0.8924], ["Ti", 0.3718, 0.3552, 0.9309], ["O", 0.2156, 0.9805, 0.4922], ["O", 0.1365, 0.9519, 0.6261], ["O", 0.1186, 0.2909, 0.6513], ["Ti", 0.9585, 0.9546, 0.928], ["O", 0.1078, 0.2053, 0.4761], ["Ti", 0.5599, 0.5168, 0.9273], ["O", 0.0979, 0.891, 0.949], ["O", 0.5272, 0.7245, 0.8573], ["O", 0.6558, 0.1279, 0.7856], ["O", 0.8109, 0.9832, 0.9467], ["Ti", 0.2367, 0.7521, 0.5664], ["O", 0.3197, 0.2158, 0.9481], ["Ti", 0.5353, 0.6907, 0.7504], ["O", 0.7589, 0.5022, 0.5589], ["O", 0.9182, 0.7821, 0.9373], ["O", 0.4192, 0.3955, 0.9848], ["Ti", 0.7353, 0.7861, 0.6609], ["O", 0.9473, 0.8697, 0.7734], ["Ti", 0.1663, 0.58, 0.9246], ["Sc", 0.9499, 0.2543, 0.9112], ["Sc", 0.2538, 0.8625, 0.9229], ["O", 0.0199, 0.286, 0.848], ["O", 0.6894, 0.1102, 0.8791], ["O", 0.5374, 0.0878, 0.625], ["O", 0.8545, 0.2165, 0.6991], ["O", 0.6473, 0.5813, 0.4806], ["O", 0.2679, 0.3349, 0.7034], ["O", 0.1488, 0.6215, 0.9798], ["O", 0.2824, 0.1381, 0.7366], ["O", 0.2241, 0.7145, 0.5143], ["O", 0.8055, 0.3141, 0.892], ["Ti", 0.7123, 0.4636, 0.5105], ["O", 0.5081, 0.2318, 0.5687], ["Ti", 0.4537, 0.3198, 0.5261], ["O", 0.2623, 0.1469, 0.8184], ["O", 0.2346, 0.0372, 0.902], ["O", 0.4074, 0.7664, 0.7587], ["O", 0.0683, 0.1038, 0.7828], ["O", 0.5978, 0.3643, 0.5088], ["O", 0.6769, 0.0945, 0.4707], ["Sc", 0.3553, 0.0361, 0.8527], ["O", 0.5166, 0.9661, 0.8297], ["O", 0.2919, 0.6198, 0.8239], ["O", 0.91, 0.0213, 0.5022], ["Sc", 0.5386, 0.0609, 0.686], ["O", 0.2306, 0.7036, 0.9078], ["O", 0.8105, 0.6139, 0.8724], ["O", 0.2024, 0.5217, 0.6161], ["O", 0.8162, 0.7109, 0.7927], ["O", 0.873, 0.227, 0.7837], ["O", 0.6922, 0.2925, 0.6041], ["O", 0.4908, 0.4515, 0.7163], ["O", 0.9327, 0.9751, 0.677], ["O", 0.7705, 0.124, 0.6323], ["O", 0.8974, 0.9476, 0.8793], ["O", 0.4665, 0.5558, 0.6389], ["O", 0.6627, 0.5804, 0.7276], ["Sc", 0.9991, 0.8637, 0.6365], ["O", 0.6787, 0.4269, 0.6638], ["O", 0.6141, 0.5344, 0.8741], ["Ti", 0.0561, 0.5257, 0.7441], ["Sc", 0.17, 0.7745, 0.7181], ["Ti", 0.2039, 0.4088, 0.6578], ["Sc", 0.5626, 0.416, 0.788], ["Ti", 0.7538, 0.1894, 0.7496], ["O", 0.7973, 0.7769, 0.7088], ["O", 0.0018, 0.1033, 0.9282], ["Ti", 0.9317, 0.6872, 0.8931], ["O", 0.4656, 0.2226, 0.6808], ["O", 0.0674, 0.1473, 0.7043], ["O", 0.6095, 0.9203, 0.9187], ["O", 0.7054, 0.0648, 0.5537], ["O", 0.3554, 0.1903, 0.5114], ["Ti", 0.3581, 0.2864, 0.8221], ["O", 0.6867, 0.4313, 0.9475], ["O", 0.7307, 0.8591, 0.4997], ["O", 0.4594, 0.1745, 0.8459], ["O", 0.9014, 0.4806, 0.7248], ["O", 0.1066, 0.7306, 0.5952], ["Sc", 0.6858, 0.6807, 0.8354], ["O", 0.0935, 0.5001, 0.6827], ["O", 0.2831, 0.8954, 0.5653], ["O", 0.6112, 0.8091, 0.7719], ["O", 0.4481, 0.9735, 0.5054], ["O", 0.3076, 0.3059, 0.8775], ["Sc", 0.7959, 0.5076, 0.6187], ["O", 0.5207, 0.3277, 0.918], ["O", 0.1487, 0.1154, 0.9888], ["Sc", 0.6685, 0.2633, 0.9248], ["O", 0.6968, 0.6349, 0.6444], ["Sc", 0.7519, 0.4455, 0.8607], ["O", 0.0108, 0.5816, 0.9169], ["Sc", 0.4364, 0.5801, 0.8497], ["Ti", 0.0782, 0.6195, 0.6365], ["Ti", 0.419, 0.3205, 0.718], ["O", 0.4315, 0.4213, 0.8264], ["Sc", 0.9953, 0.006, 0.736], ["O", 0.4171, 0.5117, 0.9066], ["Sc", 0.4061, 0.2003, 0.619], ["O", 0.7048, 0.8509, 0.8553], ["O", 0.2823, 0.6892, 0.6834], ["Ti", 0.204, 0.1825, 0.6907], ["O", 0.5543, 0.6461, 0.9543], ["O", 0.2887, 0.1034, 0.6545], ["Ti", 0.0173, 0.2494, 0.7923], ["O", 0.3755, 0.8699, 0.644], ["O", 0.742, 0.4984, 0.8025], ["O", 0.522, 0.7036, 0.6905], ["O", 0.2124, 0.3589, 0.8125], ["O", 0.2418, 0.4511, 0.9441]]}, "structure_after_r2scan": {"lattice_angstrom": [[12.012, 0.0, 0.0], [0.0, 12.012, 0.0], [0.0, 0.0, 33.015]], "sites_fractional": [["In", 0.0457, 0.0449, 0.4681], ["In", 0.2568, 0.2508, 0.4587], ["In", 0.9584, 0.4466, 0.4458], ["In", 0.2334, 0.8109, 0.4644], ["In", 0.5246, 0.0074, 0.453], ["In", 0.7406, 0.2434, 0.446], ["In", 0.4935, 0.4923, 0.4496], ["In", 0.7128, 0.7327, 0.458], ["P", 0.1298, 0.3769, 0.4096], ["As", 0.3774, 0.122, 0.4102], ["P", 0.1083, 0.8908, 0.4111], ["As", 0.3651, 0.6479, 0.4178], ["P", 0.618, 0.3731, 0.4042], ["As", 0.8895, 0.1234, 0.41], ["P", 0.6227, 0.8673, 0.4069], ["As", 0.8712, 0.6283, 0.4148], ["In", 0.0072, 0.251, 0.3634], ["In", 0.2452, 0.9988, 0.3648], ["In", 0.0039, 0.7503, 0.3653], ["In", 0.2488, 0.5119, 0.3668], ["In", 0.4978, 0.2434, 0.3619], ["In", 0.7514, 0.0032, 0.3652], ["In", 0.4968, 0.745, 0.364], ["In", 0.7471, 0.5029, 0.3638], ["P", 0.125, 0.125, 0.3183], ["As", 0.375, 0.375, 0.3183], ["P", 0.125, 0.625, 0.3183], ["As", 0.375, 0.875, 0.3183], ["P", 0.625, 0.125, 0.3183], ["As", 0.875, 0.375, 0.3183], ["P", 0.625, 0.625, 0.3183], ["As", 0.875, 0.875, 0.3183], ["In", 0.004, 0.0, 0.2729], ["In", 0.246, 0.25, 0.2729], ["In", 0.004, 0.5, 0.2729], ["In", 0.246, 0.75, 0.2729], ["In", 0.504, 0.0, 0.2729], ["In", 0.746, 0.25, 0.2729], ["In", 0.504, 0.5, 0.2729], ["In", 0.746, 0.75, 0.2729], ["P", 0.125, 0.375, 0.2274], ["As", 0.375, 0.125, 0.2274], ["P", 0.125, 0.875, 0.2274], ["As", 0.375, 0.625, 0.2274], ["P", 0.625, 0.375, 0.2274], ["As", 0.875, 0.125, 0.2274], ["P", 0.625, 0.875, 0.2274], ["As", 0.875, 0.625, 0.2274], ["In", 0.004, 0.25, 0.1819], ["In", 0.246, 0.0, 0.1819], ["In", 0.004, 0.75, 0.1819], ["In", 0.246, 0.5, 0.1819], ["In", 0.504, 0.25, 0.1819], ["In", 0.746, 0.0, 0.1819], ["In", 0.504, 0.75, 0.1819], ["In", 0.746, 0.5, 0.1819], ["P", 0.125, 0.125, 0.1364], ["As", 0.375, 0.375, 0.1364], ["P", 0.125, 0.625, 0.1364], ["As", 0.375, 0.875, 0.1364], ["P", 0.625, 0.125, 0.1364], ["As", 0.875, 0.375, 0.1364], ["P", 0.625, 0.625, 0.1364], ["As", 0.875, 0.875, 0.1364], ["In", 0.0027, 0.9975, 0.0914], ["In", 0.2545, 0.2424, 0.0918], ["In", 0.0042, 0.4997, 0.091], ["In", 0.25, 0.7454, 0.0906], ["In", 0.5071, 0.9962, 0.091], ["In", 0.7495, 0.247, 0.0908], ["In", 0.5072, 0.5028, 0.0868], ["In", 0.7428, 0.7486, 0.0873], ["P", 0.1322, 0.3701, 0.0494], ["As", 0.3867, 0.1235, 0.0453], ["P", 0.1164, 0.8634, 0.0468], ["As", 0.3843, 0.6409, 0.0413], ["P", 0.6363, 0.37, 0.043], ["As", 0.8789, 0.1214, 0.0439], ["P", 0.6178, 0.8787, 0.0392], ["As", 0.8689, 0.6088, 0.0421], ["In", 0.0317, 0.2341, 0.0035], ["In", 0.2492, 0.9877, 0.0088], ["In", 0.0114, 0.7256, 0.0004], ["In", 0.2507, 0.4984, 0.0065], ["In", 0.5052, 0.2581, 0.9958], ["In", 0.7173, 0.0351, 0.9995], ["In", 0.4882, 0.7814, 0.9846], ["In", 0.8, 0.4367, 0.9963], ["O", 0.6394, 0.1631, 0.9671], ["Ti", 0.6314, 0.149, 0.5911], ["Ti", 0.2037, 0.0414, 0.7733], ["Ti", 0.3844, 0.7131, 0.653], ["Ti", 0.5723, 0.5329, 0.6762], ["O", 0.9178, 0.3268, 0.9684], ["O", 0.8699, 0.3587, 0.6427], ["O", 0.3607, 0.8642, 0.8807], ["O", 0.8269, 0.8066, 0.6234], ["Ti", 0.3465, 0.5006, 0.601], ["O", 0.6588, 0.9232, 0.67], ["O", 0.5372, 0.5721, 0.7966], ["Ti", 0.3209, 0.0324, 0.5264], ["Ti", 0.7478, 0.2793, 0.6525], ["O", 0.1846, 0.5005, 0.7582], ["O", 0.6735, 0.3318, 0.7594], ["Ti", 0.7577, 0.0012, 0.5084], ["O", 0.3143, 0.0843, 0.5814], ["O", 0.819, 0.3875, 0.4789], ["Ti", 0.1692, 0.509, 0.814], ["O", 0.8029, 0.0167, 0.7381], ["O", 0.0449, 0.6777, 0.7467], ["Ti", 0.5894, 0.11, 0.837], ["O", 0.3329, 0.8669, 0.9713], ["Ti", 0.2681, 0.9674, 0.6181], ["Sc", 0.9657, 0.3132, 0.6946], ["O", 0.0149, 0.5434, 0.8013], ["Ti", 0.7502, 0.4679, 0.7514], ["O", 0.9337, 0.5733, 0.6217], ["O", 0.3026, 0.9349, 0.796], ["O", 0.1063, 0.259, 0.9206], ["O", 0.3879, 0.3708, 0.4744], ["O", 0.0444, 0.7401, 0.6704], ["O", 0.4652, 0.9605, 0.7341], ["O", 0.3903, 0.4376, 0.5542], ["O", 0.4173, 0.2703, 0.7709], ["Ti", 0.7695, 0.0261, 0.6792], ["O", 0.1365, 0.9257, 0.7353], ["Ti", 0.149, 0.3278, 0.8706], ["Ti", 0.5115, 0.8399, 0.8748], ["O", 0.329, 0.6695, 0.5959], ["Ti", 0.2376, 0.1681, 0.9324], ["O", 0.1273, 0.4741, 0.8727], ["O", 0.0306, 0.3332, 0.7544], ["Sc", 0.7678, 0.8463, 0.7578], ["Ti", 0.4459, 0.8837, 0.7774], ["O", 0.6279, 0.2554, 0.8488], ["O", 0.3256, 0.3628, 0.628], ["O", 0.6484, 0.1256, 0.7048], ["O", 0.0042, 0.742, 0.8454], ["Ti", 0.9564, 0.7225, 0.7939], ["Ti", 0.7162, 0.9244, 0.9011], ["Ti", 0.3697, 0.3828, 0.9326], ["O", 0.2095, 0.9771, 0.4923], ["O", 0.1276, 0.942, 0.6276], ["O", 0.1023, 0.2864, 0.6514], ["Ti", 0.9417, 0.941, 0.9333], ["O", 0.1012, 0.2013, 0.4755], ["Ti", 0.5748, 0.5186, 0.9258], ["O", 0.0899, 0.9183, 0.9424], ["O", 0.5147, 0.6972, 0.8604], ["O", 0.6407, 0.1023, 0.7868], ["O", 0.7851, 0.9397, 0.9535], ["Ti", 0.2223, 0.7475, 0.5658], ["O", 0.3701, 0.2182, 0.9518], ["Ti", 0.5255, 0.6689, 0.7518], ["O", 0.751, 0.502, 0.5582], ["O", 0.9348, 0.7704, 0.9464], ["O", 0.3983, 0.4064, 0.9869], ["Ti", 0.7243, 0.7729, 0.6586], ["O", 0.9347, 0.8614, 0.7708], ["Ti", 0.1213, 0.5675, 0.9245], ["Sc", 0.9389, 0.2442, 0.9123], ["Sc", 0.2347, 0.8577, 0.9224], ["O", 0.0128, 0.268, 0.849], ["O", 0.6712, 0.0674, 0.8842], ["O", 0.5239, 0.0853, 0.625], ["O", 0.8248, 0.2286, 0.7027], ["O", 0.6414, 0.5782, 0.4804], ["O", 0.2521, 0.3232, 0.7031], ["O", 0.1071, 0.5919, 0.9807], ["O", 0.2615, 0.1241, 0.7349], ["O", 0.2124, 0.7112, 0.5136], ["O", 0.798, 0.3205, 0.8964], ["Ti", 0.7053, 0.4604, 0.5102], ["O", 0.4971, 0.2293, 0.5694], ["Ti", 0.4445, 0.3159, 0.5256], ["O", 0.2478, 0.1345, 0.8181], ["O", 0.2548, 0.0416, 0.9042], ["O", 0.3961, 0.7435, 0.7621], ["O", 0.0522, 0.0894, 0.782], ["O", 0.5899, 0.3616, 0.509], ["O", 0.6723, 0.0939, 0.4721], ["Sc", 0.3394, 0.0181, 0.85], ["O", 0.5003, 0.9516, 0.8303], ["O", 0.2738, 0.6026, 0.8271], ["O", 0.9028, 0.018, 0.5027], ["Sc", 0.5167, 0.0474, 0.6849], ["O", 0.1734, 0.6979, 0.9118], ["O", 0.7924, 0.6597, 0.8767], ["O", 0.187, 0.5156, 0.6166], ["O", 0.8057, 0.7072, 0.793], ["O", 0.8542, 0.2049, 0.7854], ["O", 0.6874, 0.289, 0.6007], ["O", 0.4684, 0.4471, 0.7079], ["O", 0.9151, 0.9683, 0.6745], ["O", 0.75, 0.1213, 0.6355], ["O", 0.8745, 0.888, 0.887], ["O", 0.4555, 0.5531, 0.6357], ["O", 0.6493, 0.5663, 0.7278], ["Sc", 0.9845, 0.8581, 0.6344], ["O", 0.6676, 0.4164, 0.6638], ["O", 0.633, 0.5101, 0.871], ["Ti", 0.0407, 0.5161, 0.7455], ["Sc", 0.1523, 0.7688, 0.7153], ["Ti", 0.1881, 0.4028, 0.6584], ["Sc", 0.6044, 0.396, 0.8169], ["Ti", 0.7318, 0.1788, 0.7507], ["O", 0.7852, 0.7663, 0.7072], ["O", 0.9315, 0.092, 0.9287], ["Ti", 0.9244, 0.7171, 0.8927], ["O", 0.4506, 0.2123, 0.6824], ["O", 0.045, 0.1454, 0.7034], ["O", 0.5758, 0.8764, 0.9245], ["O", 0.6994, 0.06, 0.5555], ["O", 0.3474, 0.1873, 0.5115], ["Ti", 0.3545, 0.2695, 0.821], ["O", 0.7285, 0.4976, 0.943], ["O", 0.7203, 0.8592, 0.4994], ["O", 0.4426, 0.1537, 0.8472], ["O", 0.8852, 0.4666, 0.7272], ["O", 0.0915, 0.7247, 0.5943], ["Sc", 0.6729, 0.667, 0.8327], ["O", 0.08, 0.4945, 0.6844], ["O", 0.2711, 0.8898, 0.5653], ["O", 0.5997, 0.7886, 0.7737], ["O", 0.4414, 0.969, 0.5061], ["O", 0.2925, 0.2861, 0.8874], ["Sc", 0.7838, 0.5026, 0.6179], ["O", 0.5469, 0.3562, 0.9331], ["O", 0.1655, 0.1284, 0.9811], ["Sc", 0.6581, 0.2405, 0.9113], ["O", 0.6832, 0.6247, 0.6437], ["Sc", 0.8037, 0.4906, 0.8896], ["O", 0.9633, 0.5687, 0.9089], ["Sc", 0.4223, 0.5616, 0.8458], ["Ti", 0.0651, 0.6144, 0.6359], ["Ti", 0.4043, 0.3151, 0.7177], ["O", 0.4404, 0.3933, 0.8344], ["Sc", 0.9791, 0.9987, 0.7332], ["O", 0.422, 0.5088, 0.9048], ["Sc", 0.3934, 0.1973, 0.6188], ["O", 0.6727, 0.8412, 0.857], ["O", 0.2673, 0.6837, 0.6819], ["Ti", 0.1856, 0.175, 0.6896], ["O", 0.5478, 0.6428, 0.953], ["O", 0.2752, 0.0989, 0.6537], ["Ti", 0.9971, 0.2316, 0.7935], ["O", 0.3669, 0.8646, 0.6442], ["O", 0.7486, 0.493, 0.8056], ["O", 0.5049, 0.6874, 0.6919], ["O", 0.2142, 0.3531, 0.8177], ["O", 0.2315, 0.4559, 0.9421]]}, "definitions": "The barrier for holes is the channel's valence edge less the insulator's, and that for electrons is the insulator's conduction edge less the channel's. By our own rule, the glass's valence edge passes over one filled level for every 20 anions, which in oxides usually puts it 0.2 to 0.7 eV under the highest, and with nitrogen can put it further. Its conduction edge passes over up to as many empty levels that are spread over fewer than ten atoms.", "run_times": ["r²SCAN and HSE06 on the channel's crystal in our DFT code (8 atoms): 118 s on 16 vCPUs (AMD EPYC).", "melt, quench and vibrations of the glass with PET-MAD, 6 runs (114 atoms): 959 to 2,454 s each on 4 vCPUs (AMD EPYC, Intel Xeon).", "r²SCAN relaxation of the glass in our DFT code, 6 runs (114 atoms): 148 to 847 s each on 16 vCPUs (AMD EPYC).", "levels of the glass in our DFT code, once with HSE06 and twice with dielectric-dependent PBE0, 6 runs (114 atoms): 301 to 576 s each on 16 vCPUs (AMD EPYC, Intel Xeon).", "melt and quench of the insulator on the channel with PET-MAD, 10 runs (251 atoms): 640 to 1,370 s each on 16 vCPUs (AMD EPYC, Intel Xeon).", "r²SCAN relaxation of the stack in our DFT code, 10 runs (251 atoms): 369 to 753 s each on 16 vCPUs (AMD EPYC, Intel Xeon)."]}